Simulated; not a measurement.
{"formula": "Y2Ti2O7", "space_group": "Cmc2_1", "property": "elastic stiffness", "method": {"name": "r²SCAN, from the stresses under strains of about 1% with the atoms relaxed, at 0 K", "program": "dft", "known_error": "In our tests of r²SCAN on semiconductors and insulators without moments, the bulk modulus was typically 6% from the measured one (167 crystals), and the shear modulus 4%, mostly too high (57)."}, "notes": ["The constants are the independent ones, in Voigt's notation, with x along a and y in the plane of a and b.", "The first three moduli are a polycrystal's, as Hill's means of Reuss's and Voigt's bounds, and they give the sound speeds and the Debye temperature. The hydrostatic bulk modulus is a single crystal's, in the limit of zero pressure. The minimum conductivity is Cahill's estimate of what vibrations alone would carry in the same solid fully disordered, at high temperature, and isn't the crystal's.", "An elastically stable crystal can still have unstable vibrations.", "The remaining notes are on the crystal's structure and ground state.", "In a wide-gap oxide of Ti, V, Nb, Ta, Mo or W, the gap in r²SCAN is typically 0 to 15% below the measured edge of absorption, by our tests."], "caution": "Some of these results are doubtful; see the notes after them.", "values": {"bulk_modulus_GPa": 158, "shear_modulus_GPa": 49.1, "young_modulus_GPa": 133, "poisson_ratio": 0.36, "elastically_stable": true, "elastic_constants_GPa": {"C11": 284, "C12": 121, "C13": 174, "C22": 225, "C23": 95.5, "C33": 193, "C44": 19.3, "C55": 103, "C66": 65.0}, "density_g_per_cm3": 4.93, "hydrostatic_bulk_modulus_GPa": 151, "bulk_modulus_bounds_GPa": [151, 165], "shear_modulus_bounds_GPa": [40.0, 58.2], "universal_anisotropy_index": 2.4, "bulk_over_shear_modulus": 3.21, "young_moduli_along_x_y_z_GPa": [120, 168, 83.5], "linear_compressibilities_along_x_y_z_per_TPa": [0.0, 2.83, 3.79], "longitudinal_sound_speed_km_per_s": 6.73, "transverse_sound_speed_km_per_s": 3.16, "mean_sound_speed_km_per_s": 3.55, "debye_temperature_K": 465, "minimum_lattice_thermal_conductivity_W_per_m_K": 1.4}, "measured": ["Measured on Y2Ti2O7 (Fd-3m): bulk modulus 204 GPa (high-pressure X-ray diffraction).", "Measured on Y2Ti2O7 (Fd-3m): density 5030 kg/m³.", "Measured on Y2Ti2O7 (pyrochlore, Fd-3m): density 5.03 g/cm³ (directly measured density)."], "structure": {"cell": {"a": 3.704, "b": 25.003, "c": 5.611}, "sites": [["Y", "4a", 0, 0.0472, 0], ["Y", "4a", 0, 0.206, 0.4433], ["Ti", "4a", 0, 0.3377, 0.5011], ["Ti", "4a", 0, 0.4338, 0.0271], ["O", "4a", 0, 0.046, 0.5845], ["O", "4a", 0, 0.1476, 0.0683], ["O", "4a", 0, 0.2771, 0.707], ["O", "4a", 0, 0.2982, 0.235], ["O", "4a", 0, 0.3711, 0.8945], ["O", "4a", 0, 0.4113, 0.3652], ["O", "4a", 0, 0.4789, 0.7551]], "relaxed_in": "r²SCAN", "starting_structure": "a guess, made by putting other elements into another crystal's structure, and relaxing or resizing it with learned potentials"}, "ground_state": {"method": "r²SCAN", "program": "dft", "energy_above_hull_meV_per_atom": 61, "magnetic_order": "none"}, "notes_on_the_results": {"notes": ["The crystal is so anisotropic that its polycrystal's shear modulus, and what follows from that, is only a rough guide.", "The remaining notes are on the crystal's structure and ground state.", "The crystal lies 61 meV per atom above another structure of this formula, one built by analogy with a form of Nd₂Ti₂O₇, in space group P2_1.", "Another structure of this formula, a measured one (COD 4030878) in space group Fd-3m, lies 52 meV per atom below the crystal."]}, "run_times": {"this_property": ["r²SCAN relaxation in a fixed cell for the elastic constants, 7 runs (22 atoms, 80 k-points): from 19 s (4 steps) to 2.3 min (7 steps) on 16 vCPUs, summing to 6.0 min."]}}